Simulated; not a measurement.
{"formula": "PtCuAu2", "space_group": "P4/mmm", "property": "electric field gradients and quadrupole couplings", "method": {"name": "r²SCAN", "program": "dft", "known_error": "These runs use's own PAW data, which differ from the ground state's."}, "notes": ["The gradients are for atoms at rest. Vzz is the tensor's principal value of largest size. A coupling is the size of eQVzz/h, for the isotope's tabulated quadrupole moment Q (Stone, IAEA, INDC(NDS)-0833, 2021).", "Spin–orbit coupling is left out, which can move the gradients at and beside Pt and Au. In our tests it moved some heavy elements' by next to nothing, and Bi's in Bi₂Se₃ by over half.", "We haven't compared a gradient at Pt with measurement, so the known error doesn't cover it."], "caution": "Some of these results are doubtful; see the notes after them.", "values": {"sites": {"Pt": {"Vzz_1e21_V_per_m2": -6.08, "asymmetry": 0.0}, "Cu": {"Vzz_1e21_V_per_m2": 0.78, "asymmetry": 0.0, "isotope": "63Cu", "quadrupole_coupling_size_MHz": 4.14, "highest_NQR_line_MHz": 2.07}, "Au": {"Vzz_1e21_V_per_m2": 10.3, "asymmetry": 0.74, "Vzz_axis": "at right angles to c", "isotope": "197Au", "quadrupole_coupling_size_MHz": 136, "highest_NQR_line_MHz": 74.3}}}, "structure": {"cell": {"a": 3.963, "c": 3.955}, "sites": [["Pt", "1a", 0, 0, 0], ["Cu", "1c", 0.5, 0.5, 0], ["Au", "2e", 0, 0.5, 0.5]], "relaxed_in": "r²SCAN", "starting_structure": "a calculated one from the Alexandria database"}, "ground_state": {"method": "r²SCAN", "program": "dft", "energy_above_hull_meV_per_atom": 56, "magnetic_order": "none"}, "notes_on_the_results": {"notes": ["By Löwdin's projections in the DFT code, Au's d orbitals hold 9.72 electrons, and dxy + dx²−y² − (dxz + dyz)/2 − dz² is −0.02, with z along the axis of Vzz. These counts move charge from anions to cations, so they compare only between sites with like neighbours, and to about 0.03 electron. A positive imbalance makes Vzz more positive, but uneven p orbitals, which aren't counted, often outweigh it.", "The gradient at Pt is what is left of large parts that cancel.", "The gradient at Au is less sure than the known error says. Those of linear gold(I) were 11 to 38% too small, and those of square-planar gold(III) up to 1.9 mm/s off, most of all where the measured one is near zero.", "At Pt and Cu, a coarser mesh of k-points may change the gradient by up to a quarter, or by 0.04 × 10²¹ V/m² where it is small."]}, "run_times": {"this_property": ["r²SCAN single point with electric field gradients (4 atoms, 15,680 k-points): 52 s on 4 vCPUs (Intel Xeon).", "r²SCAN single point with electric field gradients on a coarser k-mesh as a check (4 atoms, 6,300 k-points): 41 s on 4 vCPUs (Intel Xeon).", "r²SCAN single point (4 atoms, 3,380 k-points): 21 s on 4 vCPUs (AMD EPYC).", "Together these used 7.6 vCPU-minutes."]}}